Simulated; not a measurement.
{"formula": "C16H19NO4", "space_group": "P2_1", "property": "refractive index and optical absorption", "method": {"name": "r²SCAN+rVV10 by independent particles, moved to HSE06's gap, without excitons, local fields, phonons or spin–orbit coupling", "program": "dft", "known_error": "In our tests on three crystals of molecules or rare-gas atoms the refractive index was 6 to 9% too high, partly because their relaxed cells are denser than the measured ones."}, "notes": ["Local fields, which are strong in a molecule or a molecular ion, would lower the index most along its bonds, and can halve the birefringence, though they hardly changed a carbonate's.", "The onsets rest on HSE06's gap, which is too narrow in such crystals, and leave out excitons, which lower a real edge and so take back much of that error, or reverse it. In our two tests, that gap lay 0.3 and 0.4 eV above the measured edge of absorption.", "Coordinates of k are in the reciprocal axes of the conventional cell.", "The remaining notes are on the crystal's structure and ground state.", "In a crystal of molecules, the gap in r²SCAN+rVV10 was typically 35 to 45% narrower than by G₀W₀ in our tests."], "values": {"refractive_index_at_long_wavelengths": 1.7, "electronic_permittivity": 2.88, "refractive_index_at_589_nm": 1.74, "refractive_index_at_589_nm_by_polarisation": {"at 16° from c": 1.57, "at 29° from a": 1.75, "along b": 1.88}, "birefringence_at_long_wavelengths": 0.253, "birefringence_at_589_nm": 0.303, "abbe_number": 20, "onset_of_direct_absorption_at_1_per_μm_eV": 3.89, "onset_above_band_gap_eV": 0.0, "onset_of_direct_absorption_at_10_per_μm_eV": 3.98, "direct_absorption_at_589_nm_per_μm": 0, "efficiency_of_an_ideal_solar_cell_0.5_μm_thick_by_direct_absorption_percent": 0.1}, "structure": {"cell": {"a": 9.292, "b": 8.905, "c": 8.837, "beta": 103.11}, "sites": [["C", "2a", 0.0353, 0, 0.3871], ["C", "2a", 0.0022, 0.7742, 0.7092], ["C", "2a", 0.0503, 0.7541, 0.2335], ["C", "2a", 0.053, 0.6241, 0.7003], ["C", "2a", 0.1273, 0.8985, 0.3017], ["C", "2a", 0.1165, 0.8525, 0.797], ["C", "2a", 0.1655, 0.6429, 0.201], ["C", "2a", 0.1825, 0.9898, 0.1791], ["C", "2a", 0.1963, 0.6211, 0.7861], ["C", "2a", 0.2561, 0.8629, 0.4354], ["C", "2a", 0.2699, 0.9859, 0.5456], ["C", "2a", 0.2835, 0.605, 0.3465], ["C", "2a", 0.3099, 0.5076, 0.826], ["C", "2a", 0.333, 0.7335, 0.4551], ["C", "2a", 0.4432, 0.5354, 0.9533], ["C", "2a", 0.465, 0.7055, 0.584], ["H", "2a", 0.0083, 0.2058, 0.6836], ["H", "2a", 0.0325, 0.2784, 0.8732], ["H", "2a", 0.0333, 0.4289, 0.5571], ["H", "2a", 0.1057, 0.3166, 0.3455], ["H", "2a", 0.0896, 0.025, 0.0865], ["H", "2a", 0.112, 0.5394, 0.1504], ["H", "2a", 0.1327, 0.9685, 0.831], ["H", "2a", 0.219, 0.69, 0.1137], ["H", "2a", 0.2415, 0.0907, 0.2296], ["H", "2a", 0.243, 0.5204, 0.4181], ["H", "2a", 0.2584, 0.9227, 0.1295], ["H", "2a", 0.3801, 0.5531, 0.3167], ["H", "2a", 0.3739, 0.1931, 0.7359], ["H", "2a", 0.4551, 0.4456, 0.0396], ["H", "2a", 0.4631, 0.7707, 0.6878], ["H", "2a", 0.4756, 0.5859, 0.6116], ["H", "2a", 0.4362, 0.2387, 0.456], ["H", "2a", 0.4385, 0.6432, 1.0093], ["H", "2a", 0.4571, 1.0318, 0.0924], ["O", "2a", 0.1466, 0.0709, 0.511], ["O", "2a", 0.2346, 0.7615, 0.8453], ["O", "2a", 0.3697, 0.0193, 0.6563], ["O", "2a", 0.4045, 0.2864, 0.7946], ["N", "2a", 0.2879, 0.3847, 0.7465]], "relaxed_in": "r²SCAN+rVV10", "starting_structure": "a measured one from the Crystallography Open Database"}, "ground_state": {"method": "r²SCAN+rVV10", "program": "dft", "energy_above_hull_meV_per_atom": 224, "magnetic_order": "none"}, "notes_on_the_results": {"notes": ["Every transition is moved up by 0.89 eV, which makes the least direct gap 3.89 eV, as in HSE06. That is also its band gap.", "The transition across r²SCAN+rVV10's least direct gap, at the zone-boundary point k = (0.5, 0, −0.5), is weak: its Kane energy 2|p|²/m is 0.04 eV, as a mean over polarisations. The first transition at that point whose mean Kane energy is 1 eV or more lies 0.36 eV higher. But absorption is strong just above that gap, so the transition across the least direct gap doesn't describe the edge.", "The polarisations' onsets lie close together: their spread, from where one reaches 1 per μm to where all do, is 0.04 eV.", "Up to 11 eV, the mean ε₂, smoothed by 0.1 eV, has peaks of 5.0 at 4.3 eV, 2.3 at 5.0 eV, 1.1 at 5.9 eV and 1.7 at 7.8 eV.", "The remaining notes are on the crystal's structure and ground state.", "Its volume ends 7% smaller and its cell's c ends 7% shorter than in the measured structure from which it began. The calculation leaves out thermal and zero-point expansion."]}, "run_times": {"this_property": ["HSE06 single point with band energies (80 atoms, 8 k-points, bands at 5 k-points): 32 s on 32 vCPUs (Intel Xeon).", "r²SCAN+rVV10 single point with independent-particle optics (80 atoms, 24 k-points, 293 bands, k·p interpolation between the k-points): 81 s on 16 vCPUs (Intel Xeon).", "r²SCAN+rVV10 single point with independent-particle optics (80 atoms, 24 k-points, 1 k-point for the optics, 109 empty bands): 57 s on 16 vCPUs (Intel Xeon).", "Together these used 54 vCPU-minutes."]}}